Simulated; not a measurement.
{"formula": "Li4MnGeO6", "space_group": "C2", "property": "effective masses", "method": {"name": "r²SCAN+U without spin–orbit coupling or phonons, as the bare bands' conductivity masses, averaged over each edge's carriers at 300 K", "program": "The DFT code and BoltzTraP2 26.3.1"}, "notes": ["A carrier's mass is the harmonic mean over directions.", "The distance to the next band is the least at one k-point, among the states within 0.1 eV of the edge.", "The masses are averaged over magnetic domains.", "The moments are held in their order, which a real crystal may have lost at 300 K. Another order, even of nearly the same energy, can halve or double a heavy mass.", "These masses can depend strongly on the U, and with the same U two codes differed by a quarter in one of our tests. Real carriers in such a crystal may hop as small polarons, which are left out.", "The remaining notes are on the crystal's structure and ground state.", "In our tests on oxides, the gap in r²SCAN with a U missed measured ones by 0.5 eV on average, and was about as often too wide as too narrow.", "r²SCAN+U can choose the wrong magnetic order, or give one to a crystal that really has none."], "caution": "Some of these results are doubtful; see the notes after them.", "structure": {"cell": {"a": 4.937, "b": 8.535, "c": 5.023, "beta": 109.43}, "sites": [["Li", "2a", 0, 0, 0], ["Li", "2a", 0, 0.3214, 0], ["Li", "2a", 0, 0.6545, 0], ["Li", "2b", 0, 0.1597, 0.5], ["Mn", "2b", 0, 0.4922, 0.5], ["Ge", "2b", 0, 0.8266, 0.5], ["O", "4c", 0.216, 0.6605, 0.726], ["O", "4c", 0.2441, 0.839, 0.2776], ["O", "4c", 0.2459, 0.4797, 0.277]], "relaxed_in": "r²SCAN+U (U = 1.7 eV on Mn)", "starting_structure": "a calculated one from the Open Quantum Materials Database"}, "values": {"electron_mass_mₑ": 6.9, "electron_masses_by_direction_mₑ": {"along b": 4.8, "at 9° from the normal to the ab plane": 5.6, "at 9° from a": 19}, "electron_density_of_states_mass_mₑ": 6.8, "effective_density_of_conduction_states_at_300_K_per_cm3": 4.4e+20, "distance_to_the_next_conduction_band_of_its_spin_eV": 0.06, "hole_mass_mₑ": 3.5, "hole_masses_by_direction_mₑ": {"at 6° from [101]": 2.0, "along b": 4.0, "at 7° from [10−1]": 11}, "hole_density_of_states_mass_mₑ": 3.7, "effective_density_of_valence_states_at_300_K_per_cm3": 1.8e+20, "distance_to_the_next_valence_band_of_its_spin_eV": 0.12}, "ground_state": {"method": "r²SCAN+U", "program": "dft", "energy_above_hull_meV_per_atom": 1, "magnetic_order": "antiferromagnetic"}, "notes_on_the_results": {"notes": ["The magnetic cell is twice as large as the crystal's primitive cell. That folds the bands, so the next band can be the same one, brought from another wavevector."], "on_the_method": {"known_error": "We have no test on magnets or on bands as narrow as its electrons' and holes', whose masses depend strongly on the functional and the U, and whose real carriers often hop as small polarons."}}, "run_times": {"this_property": ["r²SCAN+U single point with band energies, 4 runs (24 atoms, 256 k-points, spin-polarised): from 60 s (bands at 305 k-points) to 3.5 min (bands at 320 k-points) on 16 vCPUs (Intel Xeon), summing to 8.2 min.", "BoltzTraP2, band interpolation and Boltzmann transport (24 atoms, 16 bands, 406 irreducible k-points): 9 s on 4 vCPUs (AMD EPYC).", "Together these used 2.2 vCPU-hours."]}}